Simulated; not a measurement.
{"film": "amorphous In–Ga–Zn oxide (In:Ga:Zn = 3:1:1)", "defect": "two H in an oxygen vacancy", "method": "Plane-wave PAW DFT in VASP 6.6.1, with the potentials In_d, Ga_d_GW, Zn, O and H, at 450 eV, in a periodic amorphous cell of about 72 metal atoms, made self-consistent at the one k-point (¼, ¼, ¼). Each run begins with a rough one in PBEsol, which in a charged cell gives a BRMIX warning, as it starts from neutral atoms. Every run is a single point at a structure that r²SCAN relaxed in our DFT code, in a cell that a learned potential had quenched. A defect's structure is a minimum from a search about one site. It needn't be the lowest there, nor its charge the stable one. The cell has one defect for about 100 O, and a uniform background cancels any charge. Its O are matched to the perfect film's by the least movement, which also names any vacant site, and a distance from the defect is from the nearest of that site and its H. r²SCAN and LAK are meta-GGAs, and HSE06 is a screened hybrid. A shift is a core electron's binding energy, as XPS sees it, less its element's mean in the perfect cell. An initial-state shift has no hole, and is that of the depth of r²SCAN's 1s level, for the metals too. A shift with the hole comes from the cost in total energy of taking an electron from one atom's O 1s, In 3d, Ga 2p or Zn 2p shell and out of the cell, while the valence electrons relax, without spin, and the atoms and the other core electrons are held. That cost less the 1s level's depth is set against its mean over eight O, or two atoms of that metal, drawn at random from the perfect cell, and the difference is added to the initial-state shift. A defect's cell is aligned with the perfect one on the levels of the half of the atoms that lie furthest from the defect. The atoms described are any hydroxyl's O, the nearest metal to any H on metal and, where electrons are trapped, the nearby metal or pair of metals whose spheres gain most s electrons in r²SCAN. Beside an H, those must also match the metals that hold the electrons in our DFT code. If that leaves no O or no metal, the most changed one is added, which is that within 4 Å whose 1s level the defect moves most, up or down. In, Ga and Zn count as bonded to O within 2.65, 2.35 and 2.5 Å, and to H within 2.45, 2.2 and 2.25, and H to O within 1.3.", "film's_making": "The film is modelled by 8 cubic, periodic and stoichiometric cells of 168 atoms, with no surface and no hydrogen of their own. A learned potential cooled each from a melt, at 10 K/ps from 1,900 to 700 K, at no pressure. r²SCAN relaxed the cells to zero pressure, though a cube keeps a shear stress of about 1 GPa, and aged them: it put a vacancy (neutral, and +2) or a proton at each O, or a hydride beside each metal atom, relaxed, undid that and relaxed again, and kept any form that was over 0.04 eV lower with no O–O or metal–metal bond. A wider search can still find lower ones. A sputtered or ALD film isn't made so, and its structure may differ.", "known_errors": "An initial-state shift can have the wrong sign beside a defect: in our first 450 or so defects, r²SCAN's hole added 0.4 to 1.0 eV at a hydroxyl, and took 0.3 to 1.0 eV from a metal with trapped electrons, 0.2 ± 0.1 from a hydride's metal and 0.1 ± 0.2 from an O beside a vacancy. Beside a charged defect that was alone, with no free carriers, the shifts would be roughly 0.2 eV higher for each positive charge and lower for each negative one, which can be 100% of them, and that isn't added. The few drawn atoms leave the zero of the shifts with a hole unsure by about 0.04 eV, or 8% of a shift of 0.5 eV. In five defects' cells, a cutoff of 600 eV or four k-points moved r²SCAN's shifts by at most 0.01 eV, or 2% of their mean size. Between gases, such shifts were within about 5% of those of PySCF with all electrons, though each metal had only two or three gases. No larger cell was tried, and no second code has repeated a film.", "lab_check": "Against hydroxyls' measured O 1s shifts in eight crystalline hydroxides and oxyhydroxides, r²SCAN's were 14% (0.16 eV) off on average, mostly too small, which passes our bar of 25%. LAK's and HSE06's were 12% off. In amorphous InGaZnO₄, ZnGa₂O₄ and ZnAl₂O₄, seven separations of O 1s from a metal's line, less the same in that metal's own oxide, were 92% (0.23 eV) off in r²SCAN, which misses that bar, though the sources themselves scatter by 0.1 to 0.3 eV. The shifts of metal–metal bonds in GaSe and InSe had the right sign and were 33% too small, but are too few for a test. No shift at a vacancy or a hydride was checked.", "series": "XPS shifts: pairs of H in oxygen vacancies in amorphous In–Ga–Zn oxide (In:Ga:Zn = 3:1:1)", "cell": {"name": "cell 8, site 148", "atoms_with_no_defect": "In42 Ga14 Zn14 O98", "side_Å": 12.97, "film's_density_g/cm³": 6.27}, "charge": "0", "hydrogen_is": "two H on metals", "metals_about_the_vacant_site_in_the_perfect_film": "InGa2", "atoms_within_4_Å_of_the_defect_or_described_below,_by_their_numbers_in_this_cell,_xyz_in_Å": "the vacant site: -0.15 1.44 -0.77; H 167: 0.00 0.00 0.00; H 168: -0.44 2.02 -0.93; Ga 50: -1.37 2.79 0.04; In 21: 1.71 -0.31 0.14; Ga 55: -0.79 1.23 -2.89; Zn 68: -1.24 -1.89 0.51; O 161: 0.07 -2.32 -0.81; O 166: -2.05 0.32 -1.87; O 114: 0.77 2.38 -3.10; O 150: -1.78 4.11 -1.81; O 132: -1.85 -0.85 1.89; O 116: 1.20 4.26 -0.60; O 90: 2.68 1.55 -0.49; O 84: -1.15 2.04 1.85; O 140: 1.89 0.34 2.13; O 77: -3.24 2.25 0.23; In 0: 0.23 4.70 -2.36; O 133: -1.33 4.52 0.74; O 141: 0.07 -0.42 -3.37; In 39: -1.52 -1.63 -2.40; O 153: 2.65 -0.83 -1.79; O 91: -2.02 2.22 -3.90; In 30: 2.77 1.33 -2.56; O 129: 2.63 -2.26 0.71; In 14: 0.68 1.77 3.02; In 4: -2.99 0.83 1.77; O 164: -2.78 -2.28 -0.83; In 41: 1.40 -2.40 -2.49; Ga 51: -3.04 3.75 -3.13; Zn 61: -3.88 0.81 -2.18; In 36: 3.10 3.62 -0.23", "atoms": [{"line": "O 1s of atom 166", "is": "the most changed O within 4 Å", "neighbours_(and_how_many_O_each_metal_has)": "Ga at 1.86 Å (4 O), Zn at 1.92 Å (4 O), In at 2.09 Å (6 O)", "from_the_defect_Å": 2.47, "in_the_perfect_film": "Zn at 1.87 Å (4 O), Ga at 1.92 Å (6 O), In at 2.03 Å (6 O)", "moved_from_there_Å": 0.27, "initial-state_shift_in_r²SCAN_eV": -0.33, "of_which_the_change_from_the_perfect_film_eV": 0.65, "shift_with_the_hole_eV": {"r²SCAN": -0.23, "LAK": -0.24, "HSE06": -0.25}}, {"line": "In 3d of atom 21", "is": "the nearest metal to an H on metal", "neighbours": "O at 2.10, 2.19, 2.21 and 2.24 Å; H at 1.74 Å; nearest metal In at 3.33 Å", "from_the_defect_Å": 1.74, "in_the_perfect_film": "O at 2.07, 2.14, 2.15, 2.16 and 2.29 Å; nearest metal In at 3.19 Å", "moved_from_there_Å": 0.56, "initial-state_shift_in_r²SCAN_eV": -0.36, "of_which_the_change_from_the_perfect_film_eV": -0.1, "shift_with_the_hole_eV": {"r²SCAN": -0.47, "LAK": -0.51, "HSE06": -0.54}}, {"line": "Ga 2p of atom 50", "is": "the nearest metal to an H on metal", "neighbours": "O at 1.86, 1.96, 1.97 and 2.31 Å; H at 1.55 Å; nearest metal Zn at 2.84 Å", "from_the_defect_Å": 1.55, "in_the_perfect_film": "O at 1.85, 1.90, 1.97, 2.00 and 2.01 Å; nearest metal Zn at 2.90 Å", "moved_from_there_Å": 0.16, "initial-state_shift_in_r²SCAN_eV": 0.05, "of_which_the_change_from_the_perfect_film_eV": 0.32, "shift_with_the_hole_eV": {"r²SCAN": -0.09, "LAK": -0.07, "HSE06": -0.12}}], "other_atoms_within_4_Å": {"columns": "the atom (and its neighbours), its distance from the defect in Å, its initial-state shift in r²SCAN, and the change in that from the perfect film, in eV", "rows": ["Ga 55 (4 O and 1 H, was 6 O) 2.14 0.34 0.65", "Zn 68 (4 O) 2.32 -0.01 0.25", "O 161 (In3Zn) 2.46 -0.29 -0.16", "O 114 (In2Ga2) 2.52 0.73 0.39", "O 150 (In2Ga2, was InGa3) 2.64 0.12 0.26", "O 132 (In2Zn) 2.78 -0.20 0.04", "O 116 (In3) 2.80 -0.59 0.09", "O 90 (In3) 2.85 -0.88 0.05", "O 84 (In2GaZn) 2.86 -0.20 0.18", "O 140 (In3) 2.87 -0.38 -0.18", "O 77 (InGa2) 3.04 0.52 0.27", "In 0 (6 O) 3.12 0.24 0.28", "O 133 (In2GaZn) 3.13 -0.30 0.02", "O 141 (In3Ga) 3.20 0.14 0.41", "In 39 (6 O) 3.28 -0.16 0.30", "O 153 (In4) 3.31 0.12 0.12", "O 91 (InGa2) 3.37 -0.20 0.35", "In 30 (6 O) 3.42 0.04 0.08", "O 129 (In2Ga, was InGa) 3.54 -0.19 0.58", "In 14 (5 O) 3.56 -0.16 0.16", "In 4 (5 O) 3.57 -0.24 0.13", "O 164 (In2GaZn, was InGaZn) 3.69 -0.09 0.11", "In 41 (6 O) 3.73 -0.22 -0.14", "Ga 51 (5 O) 3.82 0.04 0.04", "Zn 61 (4 O) 3.85 -0.21 0.14", "In 36 (6 O) 3.95 -0.10 0.11"]}, "initial-state_shifts_in_r²SCAN_of_the_cell's_97_O": {"mean_change_from_the_perfect_film_of_the_16_within_4_Å_eV": 0.2, "greatest_eV": {"here": 0.99, "at_the_same_sites_in_the_perfect_film": 0.95}, "number_over_+0.8_eV": {"here": 2, "at_the_same_sites_in_the_perfect_film": 2}}, "mean_seconds_for_one_hole_on_16_vCPUs,_with_the_last_two_starting_from_r²SCAN's_orbitals": {"the start in PBEsol": 280, "r²SCAN": 519, "LAK": 665, "HSE06": 2498}, "run_times": ["r²SCAN ground state, with core levels and field gradients, in VASP, 2 runs (168 to 169 atoms): 690 to 779 s each on 16 vCPUs (AMD EPYC).", "single points with a core hole in r²SCAN, then LAK, then HSE06, in VASP, 3 runs (169 atoms): 2,958 to 4,727 s each on 16 vCPUs (AMD EPYC).", "LAK ground state, with core levels and field gradients, in VASP (169 atoms): 527 s on 16 vCPUs (AMD EPYC).", "HSE06 ground state, with core levels and field gradients, in VASP (169 atoms): 4,686 s on 16 vCPUs (AMD EPYC)."]}